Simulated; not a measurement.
{"formula": "Er2(C2O4)(HPO3)2·4H2O", "space_group": "P-1", "property": "large polarons", "method": {"name": "r²SCAN, by Fröhlich's model and Feynman's solution of it, from the band masses, the Born charges and the vibrations at Γ", "program": "our DFT code", "known_error": "In our tests on six simple semiconductors and halides, the electrons' coupling lay within 20% of the value that follows from measurements in five (listed by Devreese, arXiv:cond-mat/0004497) and was half of it in CuCl (whose measured phonon we took from memory), and holes, edges of d or f bands and compounds of Pb, Bi or Po weren't tested; none of those tests used our PAW files with 4f in the core."}, "notes": ["With 4f held in the core, the band edges are those of the other electrons, and the real crystal may have a 4f level between them.", "Masses are in electron masses, at the polar phonons' energy from each band edge, and α is the Fröhlich coupling. The model leaves out short-range forces, which can trap a carrier whatever its α.", "Here k is in the reciprocal vectors of the cell that is given.", "The remaining notes are on the crystal's structure and ground state.", "Er is calculated as trivalent, with its 4f electrons held in the core, so their moment and levels are left out. Its PAW file is pslibrary's, regenerated with an added f projector that was set by agreement with VASP.", "The gap in r²SCAN is usually too narrow, but the 4f levels that are left out, above all Pr's and Tb's, can really lie inside a wide gap, and make the real one narrower still."], "structure": {"cell": {"a": 6.395, "b": 6.801, "c": 7.5, "alpha": 110.76, "beta": 94.67, "gamma": 91}, "sites": [["Er", "2i", 0.1228, 0.2211, 0.4338], ["H", "2i", 0.1655, 0.5162, 0.8169], ["H", "2i", 0.275, 0.3202, 0.8519], ["H", "2i", 0.391, 0.7094, 0.2957], ["H", "2i", 0.5465, 0.152, 0.9314], ["H", "2i", 0.5435, 0.7628, 0.8722], ["C", "2i", 0.0646, 0.9074, 0.0011], ["P", "2i", 0.3327, 0.747, 0.4794], ["O", "2i", 0.0597, 0.7553, 0.8448], ["O", "2i", 0.1642, 0.9227, 0.1559], ["O", "2i", 0.1796, 0.5671, 0.4702], ["O", "2i", 0.1987, 0.9428, 0.5371], ["O", "2i", 0.2002, 0.3688, 0.7567], ["O", "2i", 0.4229, 0.212, 0.9926], ["O", "2i", 0.4672, 0.2289, 0.3897]], "relaxed_in": "r²SCAN", "starting_structure": "a measured one from the Crystallography Open Database"}, "values": {"electron_frohlich_coupling": 11.5, "electron_polaron_binding_meV": null, "electron_polaron_mass_m_e": null, "hole_frohlich_coupling": 11.9, "hole_polaron_binding_meV": null, "hole_polaron_mass_m_e": null, "mean_longitudinal_polar_phonon_meV": 58}, "ground_state": {"method": "r²SCAN", "program": "our DFT code", "energy_above_hull_meV_per_atom": 114, "magnetic_order_without_4f_moments": "none"}, "notes_on_the_results": {"notes": ["ε∞ is 2.61 and ε₀ is 6.10, and 1/ε∞ − 1/ε₀, as a mean over directions, is 0.219. The longitudinal polar modes that screen most lie between 23 and 147 meV. One mean stands for them only roughly.", "Electrons, at the zone-boundary point k = (0, 0.5, −0.5): the conductivity mass is 12, and α uses ⟨√m⟩² = 9.8. Summed over the polar modes, α is 11.47, and with a mean phonon of 58 meV the length √(ħ/2mω) is 2.6 Å. The polaron is bound by 970 meV, and its mass is 3400. With the band's anisotropy, the coupling adds to the polaron's mass, to first order, as α = 13.51 would in a round band. By direction and band, the masses run from about 4.6 to 45 or more, so one mass stands for them only roughly. The polaron's binding and mass count as no value, since so strongly coupled a carrier may well trap itself and hop, which a large polaron's model doesn't describe. Many carriers would lie further from the edge than the band was followed, so the conductivity mass and the polaron's mass are rough.", "Holes, at the zone-boundary point k = (0.5, −0.5, 0): the conductivity mass is 11, and α uses ⟨√m⟩² = 10. Summed over the polar modes, α is 11.87, and with a mean phonon of 58 meV the length √(ħ/2mω) is 2.5 Å. The polaron is bound by 1030 meV, and its mass is 4700. With the band's anisotropy, the coupling adds to the polaron's mass, to first order, as α = 15.99 would in a round band. By direction and band, the masses run from about 3.0 to 52 or more, so one mass stands for them only roughly. The polaron's binding and mass count as no value, since so strongly coupled a carrier may well trap itself and hop, which a large polaron's model doesn't describe. Many carriers would lie further from the edge than the band was followed, so the conductivity mass and the polaron's mass are rough.", "Each band within 0.12 eV of an edge is calculated out to 0.4 Å⁻¹ from it, and interpolated smoothly between the calculated directions. The conductivity mass is from the carriers' mean squared speed in those bands, by Boltzmann's weights. Their kT is set to two fifths of the phonons' energy, so that a parabolic band's current would be carried at that energy.", "For the coupling and the range of masses, a band is taken as a parabola in each direction, which understates α and the polaron's mass where it flattens further out. Where it doesn't reach the phonons' energy, the parabola is fitted where it comes nearest to that, and is rough. In the coupling, a split-off band counts by its Boltzmann factor at 300 K, or is left out if it's over 0.04 eV away and flat in some direction. A polaron's mass is the conductivity mass times the factor that Feynman's whole solution gives for the ellipsoid that best fits its band."]}, "run_times": {"this_property": ["Our DFT code, r²SCAN DFPT Γ-point phonons, permittivity and Born charges with their ground state (30 atoms, 36 k-points): 10 min on 16 vCPUs (AMD EPYC).", "Our DFT code, r²SCAN single point with band energies, 2 runs (30 atoms, 36 k-points, bands at 189 k-points): 10 to 12 s each on 16 vCPUs (AMD EPYC).", "Together these used 2.8 vCPU-hours."]}}